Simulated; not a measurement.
{"formula": "LaYZn2In2", "space_group": "P-3m1", "property": "electric field gradients and quadrupole couplings", "method": {"name": "r²SCAN", "program": "dft", "known_error": "In our tests on 74 crystals, 83 quadrupole couplings of various elements lay typically 10% from the measured ones, and within 25% four times in five, though small ones can be far off."}, "notes": ["The gradients are for atoms at rest. Vzz is the tensor's principal value of largest size. A coupling is the size of eQVzz/h, for the isotope's tabulated quadrupole moment Q (Stone, IAEA, INDC(NDS)-0833, 2021).", "Spin–orbit coupling is left out, which can move the gradients at and beside In. In our tests it moved some heavy elements' by next to nothing, and Bi's in Bi₂Se₃ by over half."], "caution": "Some of these results are doubtful; see the notes after them.", "values": {"sites": {"La": {"Vzz_1e21_V_per_m2": -4.58, "asymmetry": 0.0, "isotope": "139La", "quadrupole_coupling_size_MHz": 22.8, "highest_NQR_line_MHz": 4.89}, "Y": {"Vzz_1e21_V_per_m2": -2.13, "asymmetry": 0.0}, "Zn": {"Vzz_1e21_V_per_m2": 5.4, "asymmetry": 0.0, "isotope": "67Zn", "quadrupole_coupling_size_MHz": 15.9, "highest_NQR_line_MHz": 4.78}, "In": {"Vzz_1e21_V_per_m2": 6.65, "asymmetry": 0.0, "Vzz_axis": "along c", "isotope": "115In", "quadrupole_coupling_size_MHz": 124, "highest_NQR_line_MHz": 20.7}}}, "structure": {"cell": {"a": 4.667, "c": 7.73}, "sites": [["La", "1a", 0, 0, 0], ["Y", "1b", 0, 0, 0.5], ["Zn", "2d", "1/3", "2/3", 0.2909], ["In", "2d", "1/3", "2/3", 0.7313]], "relaxed_in": "r²SCAN", "starting_structure": "a calculated one from the Alexandria database"}, "ground_state": {"method": "r²SCAN", "program": "dft", "energy_above_hull_meV_per_atom": 27, "magnetic_order": "none"}, "notes_on_the_results": {"notes": ["By Löwdin's projections, In's p orbital along the axis of Vzz holds 0.96 electrons, and the two across it 1.02 each on average. These counts move charge from anions to cations, so they compare only between sites with like neighbours, and to about 0.03 electron. In our tests an imbalance of under 0.2 electron followed the gradient poorly.", "At La, Y and Zn, a coarser mesh of k-points may change the gradient by up to a quarter, or by 0.04 × 10²¹ V/m² where it is small."]}, "run_times": {"this_property": ["r²SCAN single point with electric field gradients (6 atoms, 3,300 k-points): 12 s on 16 vCPUs (AMD EPYC).", "r²SCAN single point with electric field gradients (6 atoms, 1,728 k-points): 32 s on 4 vCPUs (AMD EPYC).", "r²SCAN single point (6 atoms, 756 k-points): 26 s on 4 vCPUs (AMD EPYC).", "Together these used 7.1 vCPU-minutes."]}}